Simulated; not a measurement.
{"molecule": "SbOBr3", "what": "The cross section and rate for the ionisation of tribromooxoantimony by electrons, with its polarisability, in the gas", "formula": "Br3OSb", "about": "Each species is calculated as one molecule in vacuum, in its lowest form found. Molecules are chosen to fill series, and some have never been made.", "series": ["The ions of MOBr3, in the gas", "The ions of Sb(O)X3, in the gas", "The ions of SbOBrₙ, in the gas"], "method": {"structure": "The lowest form found of the neutral, a singlet, from starts that the learned potential OrbMol-v2 proposed. It was relaxed in ωB97X-D3(BJ), in PySCF.", "cross_section": "The binary-encounter-Bethe (BEB) model of Kim and Rudd (Phys. Rev. A 50, 3954), a formula with no fitted constant, on the binding and kinetic energies of Hartree–Fock orbitals from PySCF 2.15.1. Those are in def2-TZVP. The level with the largest share (58%) of the orbital that ωB97X-D3(BJ)'s ion lacks is moved to ωB97M-V's vertical ionisation energy, as is any that lies above that, and the others keep Hartree–Fock's energies, which are often too deep. The rates depend strongly on those levels, so they're rougher than the peak. It's the total over all the ions that a collision gives, but leaves out excitation followed by autoionisation. Orbitals of like energies are listed together. Atoms beyond Ne have that basis uncontracted, and SBKJC core potentials, after Huo and Kim (Chem. Phys. Lett. 319, 576). Ionisation from those cores is left out.", "on_G₀W₀'s_levels": "The same sum, on ωB97X-D3(BJ)'s orbitals in that basis, with their binding energies from PySCF's G₀W₀ (density-fitted, by analytic continuation), and with no level moved. Each estimates a band of the photoelectron spectrum, without spin–orbit coupling, though beyond about 20 eV a real band often breaks up into satellites. Levels that DFT puts deeper than 40 eV only keep DFT's energies, and are marked so. A level's make-up is Löwdin's, in the free atoms' orbitals.", "dipole_and_polarisability": "ωB97M-V without its VV10 term, in PySCF, with all electrons in x2c-TZVPPall and diffuse functions. The polarisability is the electronic part alone, from the dipole in small static fields."}, "checks_against_measurements": ["On 13 measured peak cross sections of main-group molecules (etchants, CO2 and halides of Si, Ga, Ge and Sn), BEB on Hartree–Fock's levels is off by a mean of 1.54 Å² (20.6%), and it misses the limits that were set beforehand (20% in values, 50% in their differences, and 85% of those with the right sign). Its mean signed error is -9.8%, and its largest is 3.71 Å². Its differences between related molecules are 38% off, and 10 of the 11 that are clearly not zero have the right sign. On those 13, BEB on G₀W₀'s levels is off by 22.7%, and misses the limits too. On 7 more (alcohols, oxides of nitrogen and C2H2), which are too few to judge, the two are off by 12.5% and 20.6%, or 16.1% and 19.5% with a rough value for SiMe4.", "The rates, and the cross sections away from the peak, aren't checked.", "On 240 measured photoelectron bands up to 20 eV, of 50 small closed-shell molecules with no metal (matched in order), G₀W₀ is off by a mean of 0.24 eV (1.6%) and at most 1.0 eV, which passes the limit of 3% that was set beforehand. On 58 measured first bands of closed shells, many with heavy atoms, G₀W₀ is off by a mean of 0.15 eV (1.3%) and at most 0.5 eV, which passes the limit of 3% that was set beforehand. Radicals' aren't checked.", "On 16 measured polarisabilities (of hydrides, halides, three metallocenes and OsO4), ωB97M-V is off by a mean of 0.31 Å³ (3.6%), which passes the limit of 6% that was set beforehand, as do its trends. It had no case like this one, so this counts as unchecked."], "vertical_ionisation_energy_eV": {"ωB97M-V": 10.34, "PBE0-D3(BJ)": 10.25, "r²SCAN-D4": 10.26, "B2GP-PLYP-D3(BJ)": 10.5, "CCSD(T)": 10.52}, "Hartree–Fock_orbitals_[binding_eV,kinetic_eV,electrons]": [[12.3, 19.2, 2], [12.3, 37.0, 4, "moved to the ionisation energy"], [12.5, 29.4, 6], [13.1, 21.0, 4], [14.4, 31.2, 2], [15.3, 20.7, 4], [20.0, 19.5, 2], [29.1, 13.3, 4], [30.0, 14.0, 2], [33.9, 69.2, 2], [559.0, 794.7, 2]], "BEB_cross_section_Å²": {"12 eV": 0.376, "15 eV": 2.32, "20 eV": 6.28, "30 eV": 11.3, "50 eV": 15.2, "70 eV": 15.8, "100 eV": 15.1, "200 eV": 11.7, "500 eV": 6.68, "1000 eV": 4.0}, "its_peak": {"eV": 68, "Å²": 15.8}, "BEB_rate_coefficient_for_Maxwellian_electrons_m³_per_s": {"kT = 2 eV": {"value": 3.3e-16, "with_the_methods'_highest_and_lowest_ionisation_energies": [3.1e-16, 3.4e-16]}, "kT = 3 eV": {"value": 3.1e-15, "with_the_methods'_highest_and_lowest_ionisation_energies": [3e-15, 3.1e-15]}, "kT = 5 eV": {"value": 2.1e-14, "with_the_methods'_highest_and_lowest_ionisation_energies": [2.1e-14, 2.2e-14]}, "kT = 10 eV": {"value": 1.1e-13, "with_the_methods'_highest_and_lowest_ionisation_energies": [1.1e-13, 1.1e-13]}}, "on_G₀W₀'s_levels": {"G₀W₀_levels_[binding_eV,kinetic_eV,electrons,make-up]": [[10.7, 52.1, 4, "79% O 2p"], [11.6, 19.7, 6, "98% Br 4p"], [11.8, 31.6, 2, "68% Br 4p, 29% O 2p"], [12.2, 18.0, 4, "97% Br 4p"], [13.4, 32.9, 2, "43% Br 4p, 34% O 2p"], [14.3, 18.3, 4, "62% Br 4p, 25% Sb 5p"], [18.4, 20.6, 2, "34% Sb 5s, 33% Br 4p"], [25.0, 13.6, 4, "90% Br 4s"], [25.7, 19.5, 2, "72% Br 4s"], [28.3, 63.0, 2, "68% O 2s"], [522.6, 794.0, 2, "100% O 1s", "DFT's"]], "BEB_cross_section_Å²": {"12 eV": 0.364, "15 eV": 3.02, "20 eV": 7.46, "30 eV": 13.0, "50 eV": 17.0, "70 eV": 17.5, "100 eV": 16.6, "200 eV": 12.6, "500 eV": 7.19, "1000 eV": 4.29}, "its_peak": {"eV": 66, "Å²": 17.5}, "BEB_rate_coefficient_for_Maxwellian_electrons_m³_per_s": {"kT = 2 eV": 4e-16, "kT = 3 eV": 3.7e-15, "kT = 5 eV": 2.5e-14, "kT = 10 eV": 1.3e-13}, "agreement": "Its first level, at 10.72 eV, is 3% above ωB97M-V's vertical ionisation energy without its spin–orbit shift. Its peak is 11% above that on Hartree–Fock's levels, and its rate at kT = 3 eV is 21% above theirs."}, "in_ωB97M-V": {"dipole_moment_D": 3.12, "mean_polarisability_Å³": 16.3}, "atoms_in_ωB97X-D3(BJ)_Å": "Sb 0.000 0.000 0.000; O -1.204 -0.764 -1.076; Br 2.283 0.027 -0.820; Br -0.392 2.334 0.535; Br 0.247 -1.005 2.195", "run_times": ["ωB97X-D3(BJ) relaxations of a neutral species, with its vibrations, and its single points in four functionals and with spin–orbit coupling, and its ions at that structure, its Hartree–Fock orbitals and its dipole in small fields, in PySCF (5 atoms): 863 s on 8 vCPUs (AMD EPYC).", "ωB97X-D3(BJ) single points of a neutral and its cation, with the neutral's Hartree–Fock orbitals and G0W0 levels, in PySCF (5 atoms): 175 s on 4 vCPUs (AMD EPYC)."]}